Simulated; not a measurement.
{"formula": "KIn(C2O4)2·4H2O", "space_group": "I4_1/a", "property": "electronic permittivity and Born charges", "method": {"name": "HSE06 perturbation theory, with the ions held, on the structure from r²SCAN+rVV10", "program": "dft", "known_error": "In our tests of HSE06 on 19 crystals without moments, the electronic permittivity was typically 2% from the measured one, and at worst 35% too low, but no tested crystal was molecular or hydrogen-bonded."}, "notes": ["The indices and the reflectance, at normal incidence, hold well below the gap and above the vibrations, and the polarisability is by Clausius and Mossotti's relation. A single permittivity is a mean over directions, and the single index and the reflectance follow from the mean electronic permittivity. The principal indices are listed lowest first, and the birefringence is their spread.", "Tensors have x along a and y in the plane of a and b, and a Born tensor is that of the atom at its site's listed position, with a row for each direction of the field. An element's sites are numbered in the structure's order.", "The structure's stability wasn't tested in HSE06.", "The remaining notes are on the crystal's structure and ground state.", "The gap in r²SCAN+rVV10 is typically 20 to 30% too narrow, by our tests."], "values": {"electronic_permittivity": 2.37, "refractive_index": 1.54, "principal_refractive_indices": [1.54, 1.541, 1.541], "birefringence": 0.001, "reflectance_below_the_gap": 0.045, "electronic_polarisability_Å3_per_formula_unit": 19.9, "electronic_permittivity_tensor": [[2.37, 0, 0], [0, 2.37, 0], [0, 0, 2.37]], "born_charges_e": [{"site": "K", "mean": 1.23, "tensor": [[1.18, -0.01, 0], [0.01, 1.18, 0], [0, 0, 1.32]]}, {"site": "In", "mean": 3.71, "tensor": [[4.1, -0.08, 0], [0.08, 4.1, 0], [0, 0, 2.93]]}, {"site": "H1", "mean": 0.5, "tensor": [[0.5, 0.01, 0.2], [0, 0.33, -0.07], [0.24, -0.14, 0.68]]}, {"site": "H2", "mean": 0.55, "tensor": [[0.35, 0.14, -0.16], [0.14, 0.5, -0.25], [-0.17, -0.24, 0.8]]}, {"site": "C", "mean": 1.49, "tensor": [[0.41, -0.06, -0.04], [-0.12, 2.71, -0.67], [0.03, -0.77, 1.36]]}, {"site": "O1", "mean": -1.43, "tensor": [[-0.73, 0.04, -0.14], [0.05, -2.04, -0.89], [-0.11, -0.54, -1.52]]}, {"site": "O2", "mean": -1.33, "tensor": [[-0.61, 0.05, 0.05], [0.08, -2.34, -0.03], [0, 0.5, -1.04]]}, {"site": "O3", "mean": -1.03, "tensor": [[-0.92, -0.08, 0.04], [-0.09, -0.81, 0.14], [0.07, 0.04, -1.35]]}]}, "structure": {"origin_choice": 2, "cell": {"a": 11.044, "c": 8.723}, "sites": [["K", "4a", 0, 0.25, 0.125], ["In", "4b", 0, 0.25, 0.625], ["H", "16f", 0.0906, 0.011, 0.8646], ["H", "16f", 0.17, 0.5006, 0.988], ["C", "16f", 0.0028, 0.4768, 0.4174], ["O", "16f", 0.0008, 0.0554, 0.6878], ["O", "16f", 0.0095, 0.3654, 0.3997], ["O", "16f", 0.148, 0.4587, 0.0832]], "relaxed_in": "r²SCAN+rVV10", "starting_structure": "a measured one from the Crystallography Open Database"}, "ground_state": {"method": "r²SCAN+rVV10", "program": "dft", "energy_above_hull_meV_per_atom": 38, "magnetic_order": "none"}, "run_times": {"this_property": ["HSE06 single point (52 atoms, 4 k-points): 20 s on 16 vCPUs (Intel Xeon).", "HSE06 DFPT permittivity and Born charges with their ground state (52 atoms, 4 k-points, further k-points of its own for the field's response): 2.1 min on 16 vCPUs (Intel Xeon).", "Together these used 39 vCPU-minutes."]}}